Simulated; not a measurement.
{"formula": "LaPd4Ga8", "space_group": "I4/mmm", "property": "relaxed structure and formation energy", "method": {"name": "r²SCAN", "program": "dft", "known_error": "On alloys and other crystals with few anions or none in our tests, it missed measured formation enthalpies by 0.05 eV per atom and volumes by 1.5% on average. Its competing phases and elements may have used any of our builds. Put on one zero, their energies agreed within 0.13 meV per atom in nine of ten, but about one magnetic run in fifty ended in another state."}, "notes": ["A learned potential took the relaxation's first steps, and DFT finished it. No distortion of lower symmetry was looked for, except any that an order of spins or orbitals brings, so the crystal may be unstable against one.", "The hull is built from a list of measured and predicted phases of these elements, in the same method. Most of those were relaxed by a learned potential and then loosely by DFT, which in a few left the potential's cell as it was.", "In our tests the cohesive energies of 22 transition metals missed by 0.4 eV per atom on average, and a compound carries its elements' errors in proportion.", "The states at the Fermi level are averaged over about 0.1 eV.", "A label such as Ga1 counts that element's sites, in the structure's order.", "The formation energy is relative to double hcp La, fcc Pd (ferromagnetic in r²SCAN, unlike the real metal; the moments lower that metal by about 10 meV per Pd atom) and α-Ga.", "Our list of phases has no other structure of this formula, so none was compared."], "values": {"formation_energy_eV_per_atom": -0.565, "energy_above_hull_meV_per_atom": 80, "cohesive_energy_eV_per_atom": 3.88, "band_gap_eV": 0.0, "states_at_fermi_level_per_eV_per_atom": 0.31, "unenhanced_sommerfeld_coefficient_mJ_per_K2_per_mol_of_atoms": 0.72, "density_g_per_cm3": 8.57, "volume_Å3_per_atom": 16.74, "magnetic_order": "none", "dimensions_of_bonding": 3, "is_polar": false, "nearest_neighbours_Å": {"Pd–Ga": 2.62, "Ga–Ga": 2.63, "La–Ga": 3.12}, "neighbours": {"La": "12 Ga (4 at 3.12 and 8 at 3.40 Å) and 8 Pd at 3.43 Å", "Pd": "8 Ga (4 at 2.62 and 4 at 2.77 Å), 2 Pd at 2.76 Å and 2 La at 3.43 Å [icosahedron]", "Ga1": "5 Ga (1 at 2.63, 2 at 2.78 and 2 at 2.98 Å), 4 Pd at 2.77 Å and 1 La at 3.12 Å", "Ga2": "4 Pd at 2.62 Å, 6 Ga (2 at 2.78, 2 at 2.81 and 2 at 2.98 Å) and 2 La at 3.40 Å [distorted icosahedron]"}, "lowest_mixture_of_other_formulas": [{"formula": "PdGa", "space_group": "P2_13", "share_of_atoms": 0.462, "formation_energy_eV_per_atom": -0.656, "structure_is_from": "the Materials Project"}, {"formula": "LaPdGa6", "space_group": "P4/mmm", "share_of_atoms": 0.41, "formation_energy_eV_per_atom": -0.581, "structure_is_from": "the Materials Project"}, {"formula": "LaPdGa3", "space_group": "Cmcm", "share_of_atoms": 0.128, "formation_energy_eV_per_atom": -0.816, "structure_is_by_analogy": true}], "energy_above_that_mixture_meV_per_atom": 80}, "structure": {"cell": {"a": 8.883, "c": 5.514}, "sites": [["La", "2a", 0, 0, 0], ["Pd", "8f", 0.25, 0.25, 0.25], ["Ga", "8i", 0.3517, 0, 0], ["Ga", "8j", 0.276, 0.5, 0]], "relaxed_in": "r²SCAN", "before_relaxation": {"source": "a calculated one from the Alexandria database", "space_group": "I4/mmm", "cell": {"a": 8.998, "c": 5.544}, "sites": [["La", "2a", 0, 0, 0], ["Pd", "8f", 0.25, 0.25, 0.25], ["Ga", "8i", 0.3505, 0, 0], ["Ga", "8j", 0.2785, 0.5, 0]]}}, "notes_on_the_results": {"notes": ["No lower state came from starting with parallel spins."]}, "run_times": {"relaxation_and_ground_state": ["The learned potential PET-MAD, first guess at the structure, which DFT may not use (13 atoms): 17 s on 4 vCPUs (AMD EPYC).", "r²SCAN single point, 5 runs (13 atoms): from 11 s (45 k-points, spin-polarised) to 36 s (160 k-points, spin-polarised, light settings) on 4 vCPUs, summing to 95 s.", "r²SCAN relaxation (13 atoms, 180 k-points, 5 steps): 8 s on 16 vCPUs (AMD EPYC).", "r²SCAN single point with band energies (13 atoms, 256 k-points, bands at 139 k-points): 12 s on 16 vCPUs (AMD EPYC).", "Together these used 13 vCPU-minutes."]}}